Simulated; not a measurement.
{"film": "amorphous In–Ga–Zn oxide (In:Ga:Zn = 3:2:1)", "defect": "one added H", "series": "Added H atoms in amorphous In–Ga–Zn oxide (In:Ga:Zn = 3:2:1), from site to site", "method": "Plane-wave PAW DFT in our DFT code, at the one k-point (¼, ¼, ¼) and at the film's own fixed lattice. r²SCAN found the structures, with the middle of a smooth cutoff at 330 eV in the searches and then at 540 eV. HSE06, DD-PBE0 and HISS are single points at those structures, at 510 eV. DD-PBE0 has 1/ε∞ = 0.267 of exact exchange, by the film's calculated ε∞, and HISS is a double range-separated hybrid. An even number of electrons was relaxed without spin, and then tested for a lower magnetic state in r²SCAN, but in the hybrids only at saddles with a narrow gap. \"HSE06, relaxed\" is no single point, but has each structure converged again in HSE06. At each charge DFT relaxed starting structures about the site, and for a full shell that stayed there a learned potential proposed more. The lowest form at the site was taken, which needn't be the lowest in the cell. Where hops were searched, it then settled, step by step, into any lower minimum that it reaches with its electrons kept, either over less than 0.2 eV or, if that minimum is no hop away, by a way no higher than its lowest hop. Values are for the settled form unless they say otherwise. H was searched throughout one sphere, of radius 3.5 Å about an O, so its forms lie at different places. At +1 it's a hydroxyl. At −1 it was searched as H⁻ on metal, and separately as a hydroxyl beside two electrons that metals trap within 4.2 Å of the H, and a level takes the lower of those in each method unless it says otherwise. That second search mostly began by drawing two metals together as the O between them made way. It had no learned potential, hops or settling, so how fast its form arises is unknown, and charge 0 wasn't started from it. A formation energy has the Fermi level at the conduction edge, counts O from ½O₂ and H from ½H₂ at rest, and has Kumagai and Oba's correction for a charge's images. A level (q/q′) is the Fermi level at which those charges tie. Levels are counted from the same method's conduction edge in the perfect cell, with its atoms at rest, so a negative one is in the gap and a positive one in the band. That edge is at Γ, from a 2×2×2 mesh. Electrons that spread over more than a quarter of the atoms are the band's, and give no value. Atoms' shares and charges, lengths and harmonic wavenumbers are r²SCAN's. A free energy adds the ideal gas and three modes for each atom that comes or goes, and no other change in the film's vibrations or edges. To see whether the glass itself had relaxed, each full shell's form was undone, with any missing O put back in the best of up to 25 holes. A form one hop away wasn't, and may include such a gain. It's the end of one of the lowest few hops, and others may end lower. In, Ga and Zn count as bonded to O within 2.65, 2.35 and 2.5 Å, and to H within 2.45, 2.2 and 2.25. A bond to O is broken or made if it passes that by 0.15 Å on both sides. Coordinates are in Å from the O, the vacant site, the H or the middle of two H.", "film's_making": "The film is modelled by 8 cubic, periodic and stoichiometric cells of 174 atoms, with no surface and no hydrogen of their own. A learned potential cooled each from a melt, at 10 K/ps from 1,900 to 700 K, at no pressure. r²SCAN relaxed the cells to zero pressure, though a cube keeps a shear stress of about 1 GPa, and aged them: it put a vacancy (neutral, and +2) or a proton at each O, or a hydride beside each metal atom, relaxed, undid that and relaxed again, and kept any form that was over 0.04 eV lower with no O–O or metal–metal bond. A wider search can still find lower ones. A sputtered or ALD film isn't made so, and its structure may differ.", "known_errors": "At 34 sites r²SCAN's search was repeated with twice the effort and another seed. Of their 60 forms, 49 kept their energy within 0.05 eV. Seven came out lower, by up to 0.4 eV (about 30% of r²SCAN's gap), and four higher, by up to 0.75. Forms in five compositions were relaxed again in cells eight times as large, in r²SCAN at the lower cutoff and with no new search. Some bare vacancies then gave their electrons to the band, and fell by 0.4 to 1.5 eV (30% of r²SCAN's gap or more), so the small cell can hold forms that a film wouldn't. They were all three neutral ones whose filled level lay within 0.3 eV of the conduction edge, three of 13 from there to 0.7, and seven of nine at +1 within 0.6, but none of 13 deeper forms. With electrons kept at the defect, 39 levels moved by 0.05 eV (root mean square; 4% of that gap), and 81 formation energies by 0.06, but 20 others, in which more than five atoms move over 0.5 Å, by 0.18 (15%). At the same structures, 16 r²SCAN levels differed in VASP by 0.04 eV, and 40 formation energies by 0.07 (root mean squares; 3 and 5% of the gap). From each method's conduction edge, 29 levels lay on average 0.57 eV higher in r²SCAN than in the RPA with G₀W₀'s edge, and 0.40 higher in HSE06 (19 and 14% of G₀W₀'s gap). DD-PBE0's and HISS's differed from the RPA's by 2 and 5% of it (root mean squares), though their gaps are 17% wider. Those tests were made before the hydroxyl was searched at −1. With about twice the starts its energy stayed within 0.05 eV at 17 of 24 sites, fell at six, by up to 0.3 eV (about 25% of r²SCAN's gap), and rose at one, by 0.4. A site then also starts from the whole cell's other minima, which lowered about one in eight, by a median of 0.3 eV and up to 1.2. Others may be missed by as much. In cells eight times as large, 20 forms with two electrons trapped beside one H were relaxed again too. Five of the nine whose filled level lay over r²SCAN's conduction edge or within 0.3 eV of it gave them to the band, but none of 11 deeper ones. With their electrons kept, their levels moved by 0.05 eV (root mean square; 3% of r²SCAN's gap). With the hydroxyl, 13 r²SCAN levels differed in VASP by 0.02 eV (2% of the gap), and 11 lay on average 0.57 eV over the RPA's, HSE06's 0.36 over, DD-PBE0's 0.04 under and HISS's 0.06 over (19, 12, 1 and 2% of G₀W₀'s gap). The correction for images puts its whole charge at the H, which by a model of two point charges lowers its level by about 0.02 eV.", "lab_check": "We found no measured thermodynamic level or formation energy of this defect in an amorphous film, so those and their trends with composition are unchecked. r²SCAN and HSE06 make H a shallow donor in crystalline ZnO, In₂O₃ and β-Ga₂O₃, as H or muonium is observed to be, while DD-PBE0 and HISS put its (+1/−1) level 0.3 eV under β-Ga₂O₃'s conduction edge. In dense amorphous InGaZnO₄ each method makes the lowest H⁺ stabler than the lowest H⁻ up to the conduction edge, in all eight cells, and in HSE06 no neutral atom was stable at any of 58 sites, as measured carriers and muons imply. A hydroxyl beside two trapped electrons, which was searched after that check, is stabler than the cell's lowest H⁺ at the edge in one of them in DD-PBE0 and HISS, and in none in r²SCAN or HSE06. With no bar set, H⁻'s filled level there (at the 50 or so sites where it stood out from the valence band) was on average 27% shallower in HSE06 than a measured state that grows with H but may be OH's, and 3 to 6% deeper in HISS and DD-PBE0. Five of hydrogen's harmonic wavenumbers in crystalline ZnO and In₂O₃ were 5.3% from measured ones in r²SCAN (root mean square, with the stretches' anharmonicity taken out), which just misses our bar of 5%. HSE06's gap of amorphous InGaZnO₄ is 21% under measured ones, and DD-PBE0's and HISS's are 8 to 9% over.", "cell": {"atoms": "In36 Ga24 Zn12 O102", "side_Å": 13.08, "film's_density_g/cm³": 6.15}, "site": "cell 2, site 82, an O that was chosen at random, apart from its cell's others", "cell's_gap_eV": {"r²SCAN": 1.1, "HSE06": 2.18, "DD-PBE0": 3.04, "HISS": 3.07, "HSE06, relaxed": 2.29}, "calculated_static_permittivity_in_the_correction": 14.0, "charges": [{"charge": "+1", "starting_structures": "56, of which 16 went to another place or bonding", "hydrogen_is": "a hydroxyl", "hydrogen": [{"nearest_O_Å": 0.972, "next_O_Å": 2.4, "between_those_O_Å": 3.18, "nearest_O's_metals": "Ga at 1.85 Å (4 O), Zn at 2.18 Å (5 O)", "Bader_charge_e": 0.61}], "from_the_chosen_site_Å": 3.3, "film's_change": {"furthest_move": "O by 0.71 Å", "move_over_0.5_Å": "1 O", "bonds_broken": "1 In–O"}, "atoms_within_3.5_Å_xyz": "H 0.00 0.00 0.00; O 0.25 0.68 -0.65; O -1.74 -1.64 0.22; Ga 0.09 2.40 0.00; Zn -0.80 -0.05 -2.42; Ga -3.04 -0.46 -0.29; In 2.86 -0.45 -1.25; O -2.88 0.87 1.04; O 1.44 -0.53 -2.81; O 2.27 -2.27 -0.39; O -2.64 0.32 -1.88; O 3.21 -0.05 0.70; O -0.76 -2.06 -2.54; O -0.18 2.88 1.74; O -1.50 3.05 -0.70", "H's_wavenumbers_cm⁻¹": [3658, 941, 555], "formation_energy_eV": {"r²SCAN": -1.19, "HSE06": -1.12, "DD-PBE0": -0.75, "HISS": -0.8, "HSE06, relaxed": -1.07}, "of_which_the_images'_correction_in_r²SCAN_eV": 0.11, "to_add_for_a_free_energy_eV": {"for its H, against 0.05 bar of H₂": {"100 °C": 0.43, "250 °C": 0.55}}}, {"charge": "0", "searched_without": "any start from the hydroxyl beside trapped electrons, which with one electron may be a form too, and the lowest", "starting_structures": "2, of which 2 gave electrons to the conduction band", "no_form": "r²SCAN found none here, and the hybrids weren't tried."}, {"charge": "−1", "searched_as": "H⁻ on metal", "starting_structures": "45, of which 9 went to another place or bonding and 8 gave electrons to the conduction band", "hydrogen_is": "H on metal", "hydrogen": [{"nearest_O_Å": 2.131, "its_metals": "In at 1.74 Å (5 O), In at 2.00 Å (6 O)", "Bader_charge_e": -0.41}], "from_the_chosen_site_Å": 2.56, "film's_change": {"furthest_move": "O by 0.58 Å", "move_over_0.5_Å": "1 O", "bonds_made": "2 In–O"}, "atoms_within_3.5_Å_xyz": "H 0.00 0.00 0.00; In -1.56 0.75 0.13; In 0.41 -1.34 -1.43; O 1.46 -1.39 0.70; O 1.98 0.16 -1.64; O -1.63 -0.72 -1.94; Ga 0.24 -1.53 2.15; Ga 2.68 0.09 0.33; O -1.29 -0.52 2.31; O -1.06 2.15 -1.39; O 2.31 1.79 0.80; O -1.82 2.33 1.44; O -3.44 -0.14 0.20", "H's_wavenumbers_cm⁻¹": [1855, 880, 554], "highest_filled_Kohn–Sham_level_with_over_8%_on_H,_where_near_or_over_the_valence_edge_eV": {"r²SCAN": -1.06, "HSE06": -2.01, "DD-PBE0": -2.86, "HISS": -2.86, "HSE06, relaxed": -2.11}, "formation_energy_eV": {"r²SCAN": 1.44, "HSE06": 1.35, "DD-PBE0": 0.97, "HISS": 1.01, "HSE06, relaxed": 1.31}, "of_which_the_images'_correction_in_r²SCAN_eV": 0.08, "to_add_for_a_free_energy_eV": {"for its H, against 0.05 bar of H₂": {"100 °C": 0.32, "250 °C": 0.44}}}, {"charge": "−1", "searched_as": "a hydroxyl beside two trapped electrons", "starting_structures": "100, of which 51 gave electrons to the conduction band, 18 went to another place or bonding and 3 trapped their charge elsewhere in the film", "hydrogen_is": "a hydroxyl", "hydrogen": [{"nearest_O_Å": 0.979, "next_O_Å": 1.93, "between_those_O_Å": 2.62, "nearest_O's_metals": "In at 2.10 Å (5 O), Zn at 2.17 Å (5 O), In at 2.41 Å (4 O)", "Bader_charge_e": 0.6}], "trapped_electrons": {"of_the_highest_filled_level": "In with 4 O has 23% (and gains 0.62 e), In with 6 O has 11% (and gains 0.32 e)", "closest_of_those_metals": "In–In at 2.89 Å, against 3.42 in the perfect film"}, "from_the_chosen_site_Å": 1.55, "film's_change": {"furthest_move": "O by 0.64 Å", "move_over_0.5_Å": "3 O", "bonds_made": "2 In–O"}, "atoms_within_3.5_Å_xyz": "H 0.00 0.00 0.00; O 0.87 -0.45 -0.05; O -0.31 1.73 0.80; Zn 1.60 1.56 0.32; In 0.76 -1.68 -1.76; O -1.17 -0.80 -2.18; Ga -0.74 0.90 2.37; O 0.44 -0.44 2.78; In 0.85 -2.16 1.64; O -1.05 1.99 -2.17; O -2.34 0.06 2.16; In -1.83 2.80 -0.26; O -1.16 -2.87 1.60", "H's_wavenumbers_cm⁻¹": [3491, 898, 833], "trapped_electrons'_Kohn–Sham_level_eV": {"r²SCAN": 0.05, "HSE06": -0.38, "DD-PBE0": -1.12, "HISS": -0.76, "HSE06, relaxed": -0.65}, "formation_energy_eV": {"r²SCAN": 0.65, "HSE06": 0.55, "DD-PBE0": 0.21, "HISS": 0.42, "HSE06, relaxed": 0.5}, "of_which_the_images'_correction_in_r²SCAN_eV": 0.04, "to_add_for_a_free_energy_eV": {"for its H, against 0.05 bar of H₂": {"100 °C": 0.44}}, "relaxed_at_+1,_in_r²SCAN_at_the_lower_cutoff": {"over_the_form_given_at_+1_eV": 0.21, "film's_furthest_atom_from_its_first_place_Å": 0.63}}], "level_(+1/−1)_from_the_conduction_edge_eV": {"r²SCAN": 0.92, "HSE06": 0.83, "DD-PBE0": 0.48, "HISS": 0.61, "HSE06, relaxed": 0.79}, "that_level_with_each_form_at_−1_eV": {"searched as H⁻ on metal": {"r²SCAN": 1.32, "HSE06": 1.23, "DD-PBE0": 0.86, "HISS": 0.9, "HSE06, relaxed": 1.19}, "searched as a hydroxyl beside two trapped electrons": {"r²SCAN": 0.92, "HSE06": 0.83, "DD-PBE0": 0.48, "HISS": 0.61, "HSE06, relaxed": 0.79}}, "stable_charge_at_the_conduction_edge,_before_any_hop": {"r²SCAN": "+1", "HSE06": "+1", "DD-PBE0": "+1", "HISS": "+1", "HSE06, relaxed": "+1"}, "those_methods_agree_on_it": true, "notes": ["In the second form at −1, in r²SCAN, the highest filled level lies over the conduction edge or within 0.3 eV of it, so in a larger cell the band may take its electrons."], "note_on_the_runs": "A run of rough relaxations has up to four, with the time of all and the steps of the longest.", "run_times": ["rough r²SCAN relaxations of a search, in our DFT code, 32 runs (174 to 175 atoms): 49 to 678 s each on 8 vCPUs (AMD EPYC).", "relaxations with a learned potential, and not DFT, 2 runs (175 atoms): 7 to 8 s each on one shared H100.", "r²SCAN relaxation and single point, in our DFT code, 4 runs (174 to 175 atoms): 160 to 712 s each on 8 vCPUs (AMD EPYC, Intel Xeon).", "single points in HSE06, DD-PBE0, HISS, with the search for lower states, in our DFT code, 3 runs (174 to 175 atoms): 38 to 42 s each on one H200.", "HSE06 relaxation and single point, in our DFT code, 3 runs (174 to 175 atoms): 20 to 22 s each on one H200.", "r²SCAN force constants by finite differences, in our DFT code, 3 runs (175 atoms): 160 to 482 s each on 8 vCPUs (AMD EPYC).", "the molecule H₂ in each method, in our DFT code (2 atoms): 179 s on 8 vCPUs (AMD EPYC).", "rough r²SCAN relaxations of a search, in our DFT code, 27 runs (174 to 175 atoms): 143 to 2,744 s each on 4 vCPUs (AMD EPYC, Intel Xeon).", "single points in HSE06, DD-PBE0, HISS, with the search for lower states, in our DFT code (175 atoms): 47 s on one H100.", "HSE06 relaxation and single point, in our DFT code (175 atoms): 33 s on one H100.", "single points in r²SCAN, HSE06, DD-PBE0, HISS, with the search for lower states, in our DFT code (174 atoms): 122 s on one H200.", "single points in HSE06, with the search for lower states, in our DFT code (174 atoms): 36 s on one H200."]}